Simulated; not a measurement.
{"formula": "RbCr(SeO4)2", "space_group": "P-3", "property": "band gap", "method": {"name": "HSE06, without phonons or spin–orbit coupling", "program": "dft", "known_error": "In our tests on 44 magnetic insulators of 3d metals, HSE06 missed the measured gap, mostly an edge of absorption, by 0.7 eV on average, and was usually too wide."}, "notes": ["Whether the gap is direct is judged in the zone of the magnetic cell, which is twice as large as the crystal's primitive cell and folds its bands.", "Excitations within a partly filled d shell can absorb light far below this gap.", "The remaining notes are on the crystal's structure and ground state.", "r²SCAN can choose the wrong magnetic order, or give one to a crystal that really has none."], "values": {"band_gap_eV": 4.86, "gap_type": "indirect, but nearly direct", "least_direct_gap_eV": 4.88}, "structure": {"cell": {"a": 4.957, "c": 8.599}, "sites": [["Rb", "1a", 0, 0, 0], ["Cr", "1b", 0, 0, 0.5], ["Se", "2d", "1/3", "2/3", 0.3017], ["O", "2d", "1/3", "2/3", 0.1136], ["O", "6g", 0.0336, 0.3341, 0.3627]], "relaxed_in": "r²SCAN", "starting_structure": "a calculated one, made by putting other elements into a structure from the Materials Project or the Crystallography Open Database and relaxing it with the learned potential PET-OMat"}, "ground_state": {"method": "r²SCAN", "program": "dft", "energy_above_hull_meV_per_atom": 0, "band_gap_eV": 2.89, "magnetic_order": "antiferromagnetic"}, "run_times": {"this_property": ["HSE06 single point with band energies (24 atoms, 40 k-points, bands at 6 k-points, spin-polarised): 2.8 min on 32 vCPUs (Intel Xeon)."]}}